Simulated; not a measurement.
{"formula": "K2BaS12O12", "space_group": "P2/c", "property": "relaxed structure and formation energy", "method": {"name": "r²SCAN", "program": "dft", "known_error": "On oxides and halides in our tests, it missed measured formation enthalpies by 0.07 eV per atom and volumes by 1% on average. Its competing phases and elements may have used any of our builds. Put on one zero, their energies agreed within 0.13 meV per atom in nine of ten, but about one magnetic run in fifty ended in another state."}, "notes": ["A learned potential took the relaxation's first steps, and DFT finished it. No distortion of lower symmetry was looked for, except any that an order of spins or orbitals brings, so the crystal may be unstable against one.", "The hull is built from a list of measured and predicted phases of these elements, in the same method. Most of those were relaxed by a learned potential and then loosely by DFT, which in a few left the potential's cell as it was.", "A label such as K1 counts that element's sites, in the structure's order.", "The formation energy is relative to bcc K, bcc Ba, orthorhombic S₈ and O₂ molecules.", "Our list of phases has no other structure of this formula, so none was compared.", "The gap in r²SCAN is typically 20 to 30% too narrow, by our tests."], "structure": {"cell": {"a": 11.689, "b": 10.979, "c": 9.188, "beta": 111.74}, "sites": [["K", "2a", 0, 0, 0], ["K", "2f", 0.5, 0.445, 0.25], ["Ba", "2f", 0.5, 0.0146, 0.25], ["S", "4g", 0.1021, 0.3458, 0.9554], ["S", "4g", 0.154, 0.4171, 0.1792], ["S", "4g", 0.1701, 0.2849, 0.3411], ["S", "4g", 0.2481, 0.1047, 0.9264], ["S", "4g", 0.2532, 0.2987, 0.9074], ["S", "4g", 0.3665, 0.273, 0.4597], ["O", "4g", 0.1392, 0.0635, 0.7985], ["O", "4g", 0.2449, 0.0767, 0.08], ["O", "4g", 0.3662, 0.0713, 0.9159], ["O", "4g", 0.3737, 0.188, 0.5841], ["O", "4g", 0.407, 0.3965, 0.5103], ["O", "4g", 0.4176, 0.2283, 0.3468]], "relaxed_in": "r²SCAN", "before_relaxation": {"source": "a measured one from the Crystallography Open Database", "space_group": "P2/c", "cell": {"a": 11.591, "b": 10.835, "c": 9.145, "beta": 111.93}, "sites": [["K", "2a", 0, 0, 0], ["K", "2f", 0.5, 0.4499, 0.25], ["Ba", "2f", 0.5, 0.014, 0.25], ["S", "4g", 0.0982, 0.3485, 0.9505], ["S", "4g", 0.1519, 0.4206, 0.1741], ["S", "4g", 0.1655, 0.2836, 0.3329], ["S", "4g", 0.2476, 0.1098, 0.9218], ["S", "4g", 0.253, 0.3039, 0.9064], ["S", "4g", 0.3607, 0.274, 0.4553], ["O", "4g", 0.1397, 0.0682, 0.7928], ["O", "4g", 0.2433, 0.0798, 0.0741], ["O", "4g", 0.3672, 0.0773, 0.9138], ["O", "4g", 0.3682, 0.1888, 0.5795], ["O", "4g", 0.3986, 0.3989, 0.505], ["O", "4g", 0.4142, 0.23, 0.345]]}}, "values": {"formation_energy_eV_per_atom": -1.294, "energy_above_hull_meV_per_atom": 47, "cohesive_energy_eV_per_atom": 4.01, "band_gap_eV": 3.08, "gap_is_direct": false, "least_direct_gap_eV": 3.12, "density_g_per_cm3": 2.4, "volume_Å3_per_atom": 20.28, "magnetic_order": "none", "dimensions_of_bonding": 3, "is_polar": false, "nearest_neighbours_Å": {"S–O": 1.45, "S–S": 2.04, "K–O": 2.7, "Ba–O": 2.72}, "neighbours": {"K1 and K2": "6 O at 2.70 to 3.02 Å", "Ba": "10 O at 2.72 to 2.95 Å", "S1, S2, S3 and S5": "2 S at 2.04 to 2.15 Å (101 to 112° apart)", "S4 and S6": "3 O at 1.45 to 1.47 Å and 1 S at 2.14 to 2.15 Å", "O1 and O5": "1 S at 1.45 Å and 2 K at 2.70 to 3.02 Å", "O2 and O6": "1 S at 1.46 Å, 1 K at 2.81 to 2.83 Å and 1 Ba at 2.80 to 2.89 Å", "O3": "1 S at 1.47 Å and 2 Ba at 2.72 and 2.95 Å", "O4": "1 S at 1.45 Å and 1 Ba at 2.79 Å"}, "lowest_mixture_of_other_formulas": [{"formula": "K2S2O7", "space_group": "C2/c", "share_of_atoms": 0.407, "formation_energy_eV_per_atom": -1.808, "structure_is_from": "the Materials Project"}, {"formula": "S", "share_of_atoms": 0.321}, {"formula": "BaSO4", "space_group": "Pnma", "share_of_atoms": 0.198, "formation_energy_eV_per_atom": -2.453, "structure_is_from": "the Materials Project"}, {"formula": "BaS4O13", "space_group": "C2/c", "share_of_atoms": 0.074, "formation_energy_eV_per_atom": -1.611, "structure_is_from": "the Materials Project"}], "energy_above_that_mixture_meV_per_atom": 47}, "measured": ["Measured at an unlisted temperature: a = 11.591 Å, b = 10.835 Å, c = 9.145 Å and β = 111.93° (Acta Chemica Scandinavica 27, 1684, 1973; COD 1524890). The relaxed volume is 2.8% larger. In the measured cell, the relaxed fractional coordinates put every atom within 0.10 Å of its measured place.", "Measured: volume 19.73 Å³/atom (diffraction).", "Measured: volume 19.64 Å³/atom (diffraction)."], "notes_on_the_results": {"notes": ["Through its 10 O, Ba shares edges with 2 Ba and 2 S, and corners with 6 S. Through its 3 O, S4 shares an edge with 1 Ba, and a corner with 1 Ba. Through its 3 O, S6 shares corners with 2 Ba. That count leaves out K.", "The relaxed crystal is itself among the listed phases, one from the Materials Project, and the Materials Project or the COD lists a sample in its space group.", "No moments survive from a start with parallel spins.", "The band gap is indirect, from a point near k = (0.33, 0, −0.5) to the zone-boundary point k = (0, 0.5, 0). The least direct gap lies at a point near k = (0.56, 0.5, −0.17). Here k is in the reciprocal axes of the conventional cell."]}, "run_times": {"relaxation_and_ground_state": ["The learned potential PET-MAD, first guess at the structure, which DFT may not use (54 atoms): 30 s on 4 vCPUs (AMD EPYC).", "r²SCAN single point, 2 runs (54 atoms): 22 s (12 k-points, spin-polarised) and 24 s (40 k-points) on 16 vCPUs (AMD EPYC).", "r²SCAN relaxation (54 atoms, 12 k-points, 9 steps): 31 s on 16 vCPUs (AMD EPYC).", "r²SCAN single point with band energies, 2 runs (54 atoms, 12 k-points): 30 s (bands at 39 k-points) and 49 s (bands at 50 k-points) on 16 vCPUs (AMD EPYC).", "Together these used 44 vCPU-minutes."]}}